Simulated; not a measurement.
{"formula": "Ni4Zn8In", "space_group": "I4/mmm", "property": "orbital make-up of the electronic states", "method": {"name": "r²SCAN, with Löwdin's projections of the states", "program": "our DFT code", "known_error": "In our tests on 61 crystals, our DFT code and VASP agreed within 0.05 eV on a centre and 1 point on a share nine times in ten, but another choice of orbitals often changes a share by 10 to 60% of itself, and typically moves a centre by 0.1 eV, or by 0.3 for an early metal's d and 0.7 for a metal's p."}, "notes": ["Our DFT code projects the states on free atoms' orbitals, made orthogonal by Löwdin's method, and our own script averages over energy, so counts and shares are approximate.", "A shell's centre is the mean energy of the middle 80% of its filled states, over all its element's atoms, and its marks are the means around their 10% and 90% points. Its count includes its share of the bonds, so a formally empty shell has one too.", "In our tests against measurement (in arXiv:1505.05245 and arXiv:2007.11150), r²SCAN put the d states of Zn and Cd 1.6 to 3.2 eV too high.", "Energies are from the Fermi level, and states are counted down to −12 eV, or −17 for Zn 3d, In 5s and In 5p. A shell may have gaps between its marks, so its centre is a mean and needn't be a level. Weight in a distant band can pull a mark far out, and the centre too.", "Densities of states are of both spins, and are converged to about 5%, except beside narrow peaks and in dips. Those at the Fermi level are averaged over about 0.1 eV, so beside a steep edge they take in its tail.", "These states are calculated without spin–orbit coupling, which would split In 5p."], "caution": "Some of these results are doubtful; see the notes after them.", "structure": {"cell": {"a": 8.367, "c": 5.033}, "sites": [["Ni", "8f", 0.25, 0.25, 0.25], ["Zn", "8i", 0.3332, 0, 0], ["Zn", "8j", 0.2733, 0.5, 0], ["In", "2a", 0, 0, 0]], "relaxed_in": "r²SCAN", "starting_structure": "a calculated one from the Alexandria database"}, "values": {"filled_shells": {"Ni 3d": {"electrons_per_atom": 9.1, "centre_eV": -1.83, "lower_mark_eV": -3.3, "upper_mark_eV": -0.8}, "Zn 3d": {"electrons_per_atom": 10.0, "centre_eV": -7.62, "lower_mark_eV": -8.1, "upper_mark_eV": -7.1}, "In 5s": {"electrons_per_atom": 1.6, "centre_eV": -5.98, "lower_mark_eV": -9.3, "upper_mark_eV": -1.2}, "In 5p": {"electrons_per_atom": 3.1, "centre_eV": -4.0, "lower_mark_eV": -8.1, "upper_mark_eV": -0.6}}, "states_at_the_fermi_level_per_eV_per_atom": 0.42, "mean_states_per_eV_per_atom_in_ranges_from_the_fermi_level": {"−1.5 to 0 eV": 0.76, "−0.3 to 0 eV": 0.4, "0 to 0.3 eV": 0.39, "0 to 1.5 eV": 0.3}, "shares_at_the_fermi_level_percent": {"Ni 3d": 44, "In 5p": 12, "In 5s": 2, "Zn 3d": 1, "the rest": 41}, "states_at_the_fermi_level_per_eV_per_atom_of_its_element": {"Ni 3d": 0.59, "Zn 3d": 0.009, "In 5s": 0.088, "In 5p": 0.64}}, "ground_state": {"method": "r²SCAN", "program": "our DFT code", "energy_above_hull_meV_per_atom": 63, "magnetic_order": "none"}, "notes_on_the_results": {"notes": ["Within 1.5 eV of the Fermi level the density of states, per eV and atom and averaged over about 0.1 eV, is highest (1.65) at the lower end of that range. Within 1.5 eV of the Fermi level it is lowest (0.25) at +0.65 eV.", "The rest of the states lies in shells that aren't named, such as most elements' outer s, or in no orbital, as between the atoms. At the Fermi level it is so large that the named shells are a poor description. Most metals' empty p shells aren't projected on, so their neighbours' counts and shares take in part of that weight."]}, "run_times": {"this_property": ["Our DFT code, r²SCAN single point with density of states (13 atoms, 8×8×8 k-mesh, 15×15×15 k-mesh for the density of states): 28 s on 16 vCPUs (AMD EPYC)."]}}